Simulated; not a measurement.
{"material": "amorphous SiO₂/largely crystalline HfO₂ with an oxide layer of 50% Lu and 50% P", "family": "dipole layers between amorphous silica and largely crystalline hafnia", "design": {"dopant": "P", "codopant": "Lu", "share": 50}, "added_cations_1e14_per_cm2": {"Lu": 3.63, "P": 3.63}, "method": "Learned potentials made this structure. NEP89 quenched the two films, and PET-MAD relaxed them, and then, with every mass set to 25 u, melted the middle of the stack at 5000 K, held it at 3200 K for 4.5 ps, cooled it to 1400 K in 9 ps and then to 100 K, and relaxed it. r²SCAN at 500 eV (PAW, Γ point, dipole correction) then relaxed it for up to 12 steps, towards 0.12 eV/Å. Atoms tagged 0 stayed where the potentials put them, and those tagged 2 moved as one body. The undoped stacks' and crystalline oxides' values were calculated beforehand in the DFT code, with the same PAW files. A threshold shift is the vacuum step of a blank, which is the same stack with a layer of HfO₂, less this stack's. In trials with P alone, no chain of bonds joined the silica to the hafnia in 3 of 16 cells. The shift of such a cell is that of two separate faces with the oxide between them, and not of a bonded gate stack.", "check_against_measurements": "This method missed its check: for six elements, differences between mean shifts were 0.32 V off, where 0.25 was allowed and predicting no change gives 0.44. That supports a large change's direction, and not its size. The other quantities are unchecked. No measured shift was compared for Lu. No measured shift was compared for P.", "limits": "There is no silicon channel, gate metal or fixed charge, and the layer was put at the interface by hand. The potentials have no explicit long-range electrostatics. PET-MAD's energies favour large dipoles more than r²SCAN's do, so it probably exaggerates differences between layers. The slab's free faces can set its gap. The melt's height is fixed by an assumed volume for each oxide, which the added thickness mostly repeats.", "note": "This is one small glass. Its step scatters from glass to glass by 0.6 to 1.2 V, depending on the layer, so only the mean of many is a prediction. A state's shares are as the DFT code divides it among the atoms, and another division would give other shares.", "zero_of_the_shifts": "The blank only adds HfO₂ to HfO₂, which should shift nothing, yet its vacuum step lies 0.26 ± 0.05 V from that of the stack with no layer, for an unknown cause. So the zero of these shifts is unsure by about that much, and those from the blank were mostly more negative than the measured ones.", "threshold_shift_of_all_cells_V": {"mean": -0.295, "standard_error": 0.094, "cells": 126, "mean_from_the_stack_with_no_layer": -0.034}, "r2SCAN": {"vacuum_step_hafnia_less_silica_eV": -0.479, "slab_gap_eV": 3.936, "highest_filled_state_shares": {"O": 0.95, "Si": 0.0, "Hf": 0.05, "Lu": 0.0, "P": 0.0}, "lowest_empty_state_shares": {"O": 0.56, "Si": 0.36, "Hf": 0.0, "Lu": 0.02, "P": 0.06}, "threshold_shift_V": -1.426, "largest_force_left_eV_per_angstrom": 0.081, "dopants": {"Lu": {"effective_coordination_number": 5.2, "oxygen_bond_angstrom": 2.196, "share_of_its_oxygens_on_Si": 0.15, "share_of_its_oxygens_on_Hf": 0.6}, "P": {"effective_coordination_number": 3.97, "oxygen_bond_angstrom": 1.545, "share_of_its_oxygens_on_Si": 0.31, "share_of_its_oxygens_on_Hf": 0.31}}, "Si_O_Si_bridges": 44, "oxygens_on_one_Si": 8, "O_O_bonds": 0}, "structure_from_the_learned_potentials": {"cell_angstrom": [10.5, 10.5, 30.0], "elements": "O O O O O Si O Si O O O O Si O Si O Si O Si O O O O Si O Si Si Si O Si O O O Si O Si Si O Si Si O O Si O O Si O Si O O O O O O O Si Si O O O O Si O O O O O O Si O O Si O Hf O O O O Hf Hf O O Hf O O Hf O O Hf O Hf O O O O O Hf O Hf O O O O O O O Hf O O O Hf Hf Hf O O Hf O Hf Hf O O O Hf Hf Hf O O O O O O Hf Hf Hf O O Hf O O O O O O Hf O O O Lu O Lu O O O O Lu O O O P Lu P O P O O P O O", "tags": "000101110101011001100000000101101110000000101101110011000101111110111101122221211211221121212222121122221221211221121212221111222112111211111212111111111111111111111111", "positions_angstrom": [[1.98, 3.914, 8.201], [7.871, 2.614, 8.319], [5.545, 5.747, 6.823], [5.261, 8.275, 10.714], [4.013, 0.08, 6.243], [1.358, 1.395, 12.174], [3.764, 5.563, 10.555], [0.922, 4.475, 12.018], [9.98, 6.447, 5.441], [6.556, 10.0, 17.384], [4.756, 4.007, 8.591], [7.271, 10.32, 12.368], [0.583, 4.335, 8.931], [7.185, 9.811, 9.77], [4.065, 8.821, 11.668], [0.914, 9.46, 9.181], [7.845, 2.907, 6.704], [0.649, 2.891, 12.374], [2.08, 10.475, 9.751], [8.814, 4.104, 6.183], [8.344, 1.584, 5.869], [6.611, 7.559, 8.5], [1.002, 4.284, 5.787], [5.262, 9.753, 6.859], [1.362, 9.98, 6.667], [8.335, 0.04, 6.391], [10.143, 5.045, 6.282], [10.361, 9.132, 12.224], [5.351, 8.254, 6.236], [4.228, 2.449, 12.805], [0.711, 10.419, 12.779], [2.798, 0.661, 8.495], [10.312, 5.496, 12.804], [8.005, 10.494, 10.953], [2.845, 1.564, 12.767], [9.176, 7.733, 6.08], [5.084, 4.227, 7.021], [10.095, 8.07, 7.376], [2.203, 3.553, 6.613], [0.196, 9.522, 7.732], [6.27, 3.27, 6.453], [4.989, 9.603, 8.446], [6.027, 10.489, 13.385], [9.394, 0.018, 7.646], [8.435, 1.493, 10.6], [4.814, 4.384, 10.198], [2.123, 1.965, 6.308], [3.493, 6.051, 12.105], [9.375, 9.675, 11.117], [6.283, 5.014, 10.491], [6.756, 10.362, 6.73], [8.835, 9.25, 5.462], [3.053, 7.623, 12.048], [4.724, 5.992, 13.089], [10.26, 2.956, 9.103], [2.582, 0.539, 6.895], [6.294, 7.138, 6.953], [3.137, 9.83, 10.788], [7.734, 7.048, 6.272], [8.382, 6.446, 11.621], [8.587, 4.031, 10.646], [7.529, 4.899, 11.513], [7.17, 4.41, 12.957], [2.301, 5.03, 12.601], [1.337, 1.148, 10.591], [10.331, 5.324, 7.884], [4.799, 9.491, 12.965], [0.816, 4.872, 10.448], [8.76, 2.754, 9.657], [5.477, 1.473, 13.109], [3.7, 4.014, 6.205], [6.013, 8.776, 9.386], [8.565, 9.914, 20.042], [1.693, 7.329, 23.031], [5.191, 0.646, 24.559], [10.443, 0.959, 22.732], [5.19, 3.453, 24.497], [1.699, 2.271, 20.707], [8.694, 2.079, 23.026], [4.888, 5.86, 18.214], [4.714, 1.472, 16.499], [1.691, 0.646, 24.554], [3.491, 3.578, 20.351], [5.392, 9.983, 19.991], [5.194, 8.706, 24.505], [5.194, 7.33, 23.035], [3.778, 6.743, 16.384], [10.474, 2.407, 18.729], [3.444, 9.994, 24.13], [3.557, 7.3, 19.06], [10.445, 9.996, 24.128], [8.505, 4.719, 20.448], [3.442, 0.96, 22.739], [8.693, 5.893, 24.556], [5.188, 5.892, 24.558], [6.947, 8.738, 22.554], [3.659, 3.048, 16.236], [10.443, 6.212, 22.736], [6.848, 8.637, 20.413], [5.003, 4.474, 16.677], [1.691, 5.892, 24.552], [3.442, 6.213, 22.736], [1.689, 3.453, 24.491], [6.942, 6.214, 22.743], [7.299, 5.869, 15.529], [3.436, 3.482, 22.541], [10.44, 4.742, 24.121], [5.153, 7.686, 21.024], [10.442, 8.733, 22.55], [3.311, 10.168, 18.562], [10.41, 3.601, 20.431], [3.439, 4.743, 24.122], [5.192, 2.078, 23.03], [0.024, 5.021, 18.921], [1.673, 10.127, 20.487], [6.944, 9.996, 24.134], [5.151, 2.425, 21.01], [1.692, 2.078, 23.023], [5.108, 0.784, 18.335], [1.696, 8.704, 24.5], [8.691, 3.454, 24.495], [10.438, 3.484, 22.538], [1.777, 1.016, 18.935], [1.736, 6.254, 19.429], [10.42, 9.074, 20.386], [8.745, 2.247, 20.826], [6.941, 3.487, 22.544], [6.943, 0.964, 22.745], [8.694, 8.705, 24.508], [8.584, 9.116, 16.107], [2.123, 4.928, 15.772], [6.941, 4.743, 24.127], [6.88, 3.343, 20.391], [3.544, 8.903, 20.304], [9.226, 4.266, 16.064], [8.698, 0.647, 24.556], [8.666, 6.283, 19.217], [3.616, 2.188, 18.887], [5.375, 4.681, 19.805], [1.894, 2.324, 16.886], [8.672, 7.511, 20.916], [3.451, 8.736, 22.549], [6.758, 1.969, 18.912], [8.694, 7.332, 23.036], [1.733, 4.773, 20.789], [7.583, 4.919, 17.877], [1.705, 7.643, 20.901], [5.76, 4.926, 14.456], [9.531, 8.044, 13.297], [0.553, 3.944, 17.095], [6.81, 7.19, 18.967], [6.653, 10.254, 14.874], [4.49, 3.191, 11.343], [3.113, 4.831, 18.642], [10.459, 8.311, 16.916], [1.536, 7.469, 15.231], [9.139, 6.566, 17.074], [8.259, 1.047, 16.489], [2.309, 6.464, 16.092], [8.746, 1.068, 18.676], [8.276, 5.36, 16.558], [4.163, 3.333, 14.186], [7.542, 10.232, 16.207], [0.197, 10.169, 18.331], [1.438, 6.615, 17.4], [9.717, 6.823, 12.291], [0.288, 7.635, 11.458], [10.378, 7.61, 19.028]]}, "structure_after_r2SCAN": {"cell_angstrom": [10.5, 10.5, 30.0], "elements": "O O O O O Si O Si O O O O Si O Si O Si O Si O O O O Si O Si Si Si O Si O O O Si O Si Si O Si Si O O Si O O Si O Si O O O O O O O Si Si O O O O Si O O O O O O Si O O Si O Hf O O O O Hf Hf O O Hf O O Hf O O Hf O Hf O O O O O Hf O Hf O O O O O O O Hf O O O Hf Hf Hf O O Hf O Hf Hf O O O Hf Hf Hf O O O O O O Hf Hf Hf O O Hf O O O O O O Hf O O O Lu O Lu O O O O Lu O O O P Lu P O P O O P O O", "tags": "000101110101011001100000000101101110000000101101110011000101111110111101122221211211221121212222121122221221211221121212221111222112111211111212111111111111111111111111", "positions_angstrom": [[1.98, 3.914, 8.201], [7.871, 2.614, 8.319], [5.545, 5.747, 6.823], [5.241, 8.311, 10.697], [4.013, 0.08, 6.243], [1.321, 1.448, 12.152], [3.691, 5.629, 10.393], [0.884, 4.516, 11.988], [9.98, 6.447, 5.441], [6.684, 10.352, 17.248], [4.756, 4.007, 8.591], [7.182, 10.303, 12.29], [0.583, 4.335, 8.931], [7.218, 9.809, 9.719], [4.009, 8.848, 11.615], [0.914, 9.46, 9.181], [7.845, 2.907, 6.704], [0.594, 2.939, 12.352], [2.049, 10.509, 9.747], [8.814, 4.104, 6.183], [8.344, 1.584, 5.869], [6.611, 7.559, 8.5], [1.002, 4.284, 5.787], [5.262, 9.753, 6.859], [1.362, 9.98, 6.667], [8.335, 0.04, 6.391], [10.143, 5.045, 6.282], [10.348, 9.176, 12.211], [5.351, 8.254, 6.236], [4.197, 2.545, 12.699], [0.705, 10.459, 12.78], [2.798, 0.661, 8.495], [10.287, 5.549, 12.76], [7.979, 10.53, 10.924], [2.812, 1.662, 12.695], [9.176, 7.733, 6.08], [5.084, 4.227, 7.021], [10.095, 8.07, 7.376], [2.203, 3.553, 6.613], [0.196, 9.522, 7.732], [6.27, 3.27, 6.453], [4.989, 9.603, 8.446], [5.909, 10.545, 13.251], [9.394, 0.018, 7.646], [8.371, 1.55, 10.607], [4.79, 4.469, 10.15], [2.123, 1.965, 6.308], [3.419, 6.12, 11.935], [9.376, 9.773, 11.124], [6.249, 5.137, 10.414], [6.756, 10.362, 6.73], [8.835, 9.25, 5.462], [2.941, 7.673, 11.888], [4.716, 6.121, 12.826], [10.26, 2.956, 9.103], [2.582, 0.539, 6.895], [6.294, 7.138, 6.953], [3.129, 9.914, 10.768], [7.734, 7.048, 6.272], [8.353, 6.494, 11.59], [8.562, 4.114, 10.545], [7.497, 4.96, 11.424], [7.122, 4.372, 12.82], [2.287, 5.074, 12.495], [1.278, 1.173, 10.569], [10.331, 5.324, 7.884], [4.692, 9.518, 12.922], [0.777, 4.912, 10.422], [8.752, 2.784, 9.652], [5.419, 1.523, 12.9], [3.7, 4.014, 6.205], [6.022, 8.785, 9.383], [8.52, 10.273, 19.566], [1.61, 7.665, 22.439], [5.107, 0.982, 23.967], [10.359, 1.295, 22.14], [5.106, 3.789, 23.905], [1.673, 2.64, 20.089], [8.61, 2.415, 22.434], [4.843, 6.316, 17.747], [4.774, 1.72, 16.138], [1.607, 0.982, 23.962], [3.413, 3.984, 19.803], [5.313, 10.349, 19.597], [5.111, 9.042, 23.913], [5.111, 7.666, 22.444], [3.807, 7.068, 15.893], [10.392, 2.782, 18.176], [3.36, 10.331, 23.538], [3.46, 7.714, 18.518], [10.361, 10.333, 23.536], [8.453, 5.088, 19.843], [3.359, 1.296, 22.147], [8.61, 6.23, 23.964], [5.105, 6.228, 23.967], [6.864, 9.074, 21.962], [3.686, 3.299, 16.106], [10.359, 6.548, 22.145], [6.779, 8.96, 19.816], [5.043, 4.807, 16.359], [1.608, 6.229, 23.96], [3.359, 6.549, 22.144], [1.606, 3.789, 23.9], [6.859, 6.55, 22.152], [7.37, 6.261, 14.924], [3.353, 3.819, 21.95], [10.357, 5.078, 23.529], [5.098, 7.99, 20.42], [10.359, 9.069, 21.959], [3.284, 10.606, 18.121], [10.33, 3.979, 19.854], [3.355, 5.079, 23.531], [5.108, 2.414, 22.438], [-0.02, 5.395, 18.334], [1.574, 10.499, 19.959], [6.861, 10.332, 23.543], [5.058, 2.728, 20.38], [1.608, 2.414, 22.431], [5.118, 1.205, 18.026], [1.613, 9.04, 23.908], [8.608, 3.79, 23.903], [10.354, 3.82, 21.946], [1.691, 1.376, 18.363], [1.658, 6.627, 18.872], [10.362, 9.429, 19.85], [8.674, 2.617, 20.256], [6.857, 3.823, 21.952], [6.86, 1.3, 22.153], [8.611, 9.041, 23.916], [8.562, 9.45, 15.774], [2.134, 5.261, 15.345], [6.858, 5.08, 23.536], [6.807, 3.762, 19.848], [3.459, 9.283, 19.788], [9.323, 4.678, 15.364], [8.614, 0.983, 23.964], [8.634, 6.633, 18.584], [3.607, 2.679, 18.228], [5.29, 5.078, 19.323], [1.812, 2.565, 16.393], [8.566, 7.827, 20.304], [3.368, 9.072, 21.957], [6.75, 2.428, 18.369], [8.611, 7.668, 22.444], [1.639, 5.15, 20.249], [7.725, 5.222, 17.229], [1.611, 8.009, 20.339], [5.727, 5.104, 14.247], [9.512, 8.088, 13.274], [0.526, 4.256, 16.542], [6.714, 7.479, 18.337], [6.458, 10.349, 14.758], [4.442, 3.278, 11.242], [3.029, 5.214, 18.112], [10.493, 8.711, 16.386], [1.622, 7.765, 14.63], [9.203, 6.94, 16.459], [8.156, 1.388, 16.005], [2.334, 6.802, 15.576], [8.677, 1.428, 18.216], [8.37, 5.737, 15.919], [4.173, 3.492, 14.009], [7.497, 10.526, 15.924], [0.161, 10.547, 17.775], [1.454, 7.063, 16.853], [9.687, 6.871, 12.255], [0.23, 7.69, 11.402], [10.318, 7.981, 18.456]]}, "run_times": ["melt and quench of 2 cells with the learned potential PET-MAD, 64 runs (168 atoms): 2,691 to 5,800 s each on 4 vCPUs (AMD EPYC, Intel Xeon).", "r²SCAN relaxation, 128 runs (168 atoms): 142 to 1,393 s each on 16 vCPUs (AMD EPYC, Intel Xeon).", "HSE06 single point, 4 runs (168 atoms): 432 to 876 s each on 16 vCPUs (AMD EPYC, Intel Xeon)."]}